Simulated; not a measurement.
{"formula": "Ba2Mg3Pd2", "space_group": "C2/m", "property": "Bader charges", "method": {"name": "r²SCAN, with Bader's analysis of the density", "program": "our DFT code", "known_error": "In our tests on over 100 crystals, our DFT code's and VASP's mean charges of an element differed by 0.01 e in the median, and by about 0.3 e at most, in perchlorates, where our DFT code's match a calculation with all the electrons."}, "notes": ["Sites are numbered by element in the order of the structure's list, and are given only where an element's atoms differ by 0.05 e or more.", "A Bader charge is not an oxidation state: in a salt it's usually smaller, and in an alloy it also counts how the atoms share the space.", "Our own script averages the atoms' charges, and gives any maximum of the density on a bond between two like atoms of a non-metal or metalloid to those atoms.", "Electrons between the atoms, as in an electride, count as an atom's unless the density has a maximum there."], "structure": {"cell": {"a": 11.862, "b": 4.416, "c": 8.251, "beta": 117.53}, "sites": [["Ba", "4i", 0.3632, 0, 0.231], ["Mg", "2a", 0, 0, 0], ["Mg", "4i", 0.1531, 0, 0.4265], ["Pd", "4i", 0.3692, 0, 0.7885]], "relaxed_in": "r²SCAN", "starting_structure": "a calculated one from the Alexandria database"}, "values": {"mean_charges_e": {"Ba": 1.03, "Mg": 1.02, "Pd": -2.56}, "charges_of_unlike_sites_e": {"Mg1": 1.17, "Mg2": 0.94}, "mean_basin_volumes_Å3": {"Ba": 31.5, "Mg": 14.2, "Pd": 43.0}}, "ground_state": {"method": "r²SCAN", "program": "our DFT code", "energy_above_hull_meV_per_atom": 25, "magnetic_order": "none"}, "run_times": {"this_property": ["Our DFT code, r²SCAN single point with Bader charges (7 atoms, 480 k-points): 10 s on 16 vCPUs (AMD EPYC)."]}}